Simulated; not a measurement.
{"title": "Infrared bands before and after a step. H* + H* → H₂(g), at two neighbouring atoms of a step's edge (Si–H and Si–H) on H-covered 4H-SiC(000-1) with bilayer steps", "sort": "recombinative desorption", "process": "epitaxy on 4H-SiC from the vapour, or its doping, pretreatment or contamination", "equation": "H* + H* → H₂(g)", "surface": "H-covered 4H-SiC(000-1) with bilayer steps: the face that ends in C, with a strip of the top bilayer, four zigzag chains wide, that runs along ⟨11-20⟩ and repeats every eight. The slab is two atomic layers thinner between the strips. The site is at the edge that ends in atoms with one dangling bond each. At the other edge, a top atom of Si is bonded to the lower terrace, and one of C bears two H. The terraces are far narrower than an off-axis wafer's, and only one of the polytype's two sorts of bilayer is on top. Each dangling bond bears H. The site is two neighbouring atoms of a step's edge (Si and Si), which each bear H. In the equation, * marks a group on the surface.", "series": [{"series": "recombinative desorption, as the face changes (reaction: H* + H* → H₂(g); crystal: 4H-SiC; cover of the other sites: H)", "what_changes": "the face", "here": "(000-1) with bilayer steps, at two neighbouring atoms of a step's edge (Si–H and Si–H)"}, {"series": "recombinative desorption, as the reaction changes (crystal: 4H-SiC; face: (000-1) with bilayer steps; cover of the other sites: H; site: two neighbouring atoms of a step's edge)", "what_changes": "the reaction", "here": "H* + H* → H₂(g), at two neighbouring atoms of a step's edge (Si–H and Si–H)"}, {"series": "recombinative desorption, as the site changes (reaction: H* + H* → H₂(g); crystal: 4H-SiC; face: (000-1) with bilayer steps; cover of the other sites: H)", "what_changes": "the site", "here": "at two neighbouring atoms of a step's edge (Si–H and Si–H)"}], "method": {"structures": "The slab has 6 atomic layers, and was built at the bulk's r²SCAN+rVV10 lattice constants. Its lowest two layers are held, as is the underside's ending of H. The top's reconstruction and cover were chosen, and weren't tested against others. A learned potential (or in a few steps a rule) proposed the step's product, and r²SCAN+rVV10 in our DFT code relaxed it and the surface before the step. Lower forms may exist. The periodic cell is 12.30 by 21.30 Å at 90°, with about 10 Å of vacuum along z. For this record each method relaxed all but the 96 held atoms again, in that same cell, by our quasi-Newton optimiser on VASP's forces, to 0.015 eV/Å unless a doubt says otherwise.", "dft": "Plane-wave PAW DFT in VASP 6.6.1, with a cutoff of 520 eV, the single k-point (0.25, 0.25), Gaussian smearing of 0.02 eV, a dipole correction, and no spin unless a note says so. A value is r²SCAN+rVV10's unless it names another method.", "vibrations": "Each method's force constants are from central differences of its forces, at ±0.03 Å, or ±0.015 Å for an H on C, N, O, F or another H. Only the atoms whose positions are listed move: the added and the reacting groups, some other groups whose bond to H the step stretches, shortens or turns, and some of the atoms that hold them. The others are held in place, and atoms that a translation of the slab relates share their constants.", "bands": "A band gathers nearby modes with one assignment, and gives their summed intensity and their mean wavenumber, weighted by the intensities of r²SCAN+rVV10's modes. Another method's modes, and those with every moving H replaced by D, are matched by overlap, and left out where that is poor. Modes under 300 cm⁻¹ aren't given, nor the slab's own, nor most that are dark because like groups move out of phase. A band's coupling is the kinetic energy that the held neighbours would have as free masses, as a share of its own. It's stated from 4%, where the band is less sure, and the band is left out from 8%, or from 30% for a ligand's own motion. Some that are given still lie among the slab's own phonons, and would mix with them.", "assignments": "Our code makes the assignments, by each bond's share of the potential energy and the bends' kinetic energies. Shares are rough for bends, and for bonds in a ring or a bridge, so a name with a share under half is unsure too. “On” lists a group's bonded neighbours, and a dash says nothing of a bond's order. A force constant is the Cartesian one between the bond's two atoms, along the bond, and not a valence one.", "intensities": "An intensity is the usual double-harmonic one, per mole of cells, for only the named directions of the field. The normal one is from the slope of the whole cell's dipole, so it includes the slab's screening, and is that for a field in the vacuum. That slope is found from the forces in fields of ±0.1 V/Å. The in-plane one sums both directions, from PBEsol's Born charges by perturbation theory, with no dipole correction. These are rough on so few k-points, and what their sum misses zero by is taken off the slab's own heavy atoms. ", "anharmonicity": "“With anharmonicity” is an estimate for stretches of H, which takes each bond as a Morse oscillator whose exponent is from DFT's forces at ±0.06 Å, with one exponent for all of a carbon's H. It's rough for hydrogen-bonded groups."}, "known_errors": ["Against 31 measured bands of groups on semiconductors, r²SCAN+rVV10's wavenumbers (with anharmonicity for stretches of H, and otherwise harmonic) are a median 0.6% off, or 12 cm⁻¹, with 12 too high. 30 are within 6%, and the worst is 7% off. Of 23 differences of 20 cm⁻¹ or more between like bands, 23 have the right sign, and their median error is 30%. That passed our marks, which were a median of 2.5%, nine in ten within 6%, four signs in five, and differences to 50%.", "Intensities weren't checked on surfaces. In 21 measured bands of 8 small gases, r²SCAN+rVV10's are a median 18% off, and lie between 0.7 and 1.6 times the measured ones, which are themselves unsure by 10 to 20%.", "On 10 structures, letting one more shell of atoms move moved the bands above 1200 cm⁻¹ by a median of under 0.1% (at most 0.9%), and moved or split the lower ones by a median 0.7% (at most 7.4%). The former's intensities of over 10 km/mol changed by a median of under 1% (at most 87%).", "On 10 structures, a cutoff of 800 eV with finer grids (or on a metal a finer k-mesh and semicore shells) moved the bands above 1200 cm⁻¹ by a median 0.4% (at most 0.9%), and moved or split the lower ones by a median 0.2% (at most 2.1%). The former's intensities of over 10 km/mol changed by a median 3% (at most 25%).", "Wavenumbers are unscaled, and are for this one structure at rest, with its periodic images moving in phase. Overtones, Fermi resonances, line widths, temperature, other conformers and sites, and coupling to groups that are held are all left out."], "before_the_step": {"moving_atoms": "Si₂H₂", "modes_given": "6 of 12", "bands": [{"assignment": "Si–H stretch of SiH on three C", "at": "Si18 Si19", "modes": 2, "harmonic_per_cm": {"r²SCAN+rVV10": 2137, "rev-vdW-DF2": 2069, "PBEsol": 2064}, "range_per_cm": [2129, 2137], "with_anharmonicity_per_cm": 2057, "harmonic_with_D_per_cm": 1537, "bond_Å": {"r²SCAN+rVV10": 1.496, "rev-vdW-DF2": 1.508, "PBEsol": 1.512}, "force_constant_eV_per_Å2": 14.9}, {"assignment": "bend of SiH on three C", "at": "Si18 Si19", "coupling_percent": 5, "modes": 4, "harmonic_per_cm": {"r²SCAN+rVV10": 811, "rev-vdW-DF2": 778, "PBEsol": 760}, "range_per_cm": [804, 828], "by_field_per_cm": {"normal": 822, "in_plane": 810}, "harmonic_with_D_per_cm": 603}], "agreement": "rev-vdW-DF2's wavenumbers lie a mean 3.6% below r²SCAN+rVV10's. PBEsol's wavenumbers lie a mean 4.9% below r²SCAN+rVV10's.", "positions_Å": "Si18 3.07 8.87 11.26; Si19 6.15 8.87 11.26; H231 6.15 7.47 11.79; H232 3.07 7.47 11.79"}, "difference_spectrum": {"about": "r²SCAN+rVV10's harmonic spectrum of the moving groups alone, after the step less before, for a field along the normal, with Gaussian lines 20 cm⁻¹ wide at half height. These are its largest peaks above 950 cm⁻¹ that come from the bands given, each as the km/mol of one line of the same height. A band that only shifts makes a loss beside a gain, though one of the two can be too low or too weak to be listed. Gases aren't included. Nor are any groups that were held, whose intensities can change by as much or more, as an adsorbate screens or turns them.", "peaks": [{"per_cm": 2137, "mostly": "Si–H stretch of SiH on three C"}]}, "notes": ["Every method's normal intensities before the step are multiplied by 1.09, a factor from the cell's shape and PBEsol's permittivity, since the dipole correction is too strong in so wide a cell.", "No bands were calculated after the step, where the reacting site has only bare atoms."], "run_times": ["r²SCAN+rVV10 relaxation in VASP, after a rough warm-up in PBEsol (232 atoms): 1,212 s on 32 vCPUs (AMD EPYC).", "r²SCAN+rVV10 force constants and dipole derivatives by finite differences in VASP, after a rough warm-up in PBEsol (232 atoms): 8,426 s on 32 vCPUs (AMD EPYC).", "r²SCAN+rVV10 forces in two fields along the normal in VASP, after a rough warm-up in PBEsol (232 atoms): 1,939 s on 32 vCPUs (Intel Xeon).", "rev-vdW-DF2 relaxation in VASP, after a rough warm-up in PBEsol (232 atoms): 949 s on 16 vCPUs (AMD EPYC).", "rev-vdW-DF2 force constants and dipole derivatives by finite differences in VASP, after a rough warm-up in PBEsol (232 atoms): 4,686 s on 16 vCPUs (Intel Xeon).", "rev-vdW-DF2 forces in two fields along the normal in VASP, after a rough warm-up in PBEsol (232 atoms): 1,478 s on 16 vCPUs (AMD EPYC).", "PBEsol relaxation in VASP, after a rough warm-up in PBEsol (232 atoms): 1,587 s on 16 vCPUs (Intel Xeon).", "PBEsol force constants and dipole derivatives by finite differences in VASP, after a rough warm-up in PBEsol (232 atoms): 2,357 s on 16 vCPUs (AMD EPYC).", "PBEsol Born charges by perturbation theory in VASP, after a rough warm-up in PBEsol (232 atoms): 4,193 s on 16 vCPUs (AMD EPYC).", "PBEsol forces in two fields along the normal in VASP, after a rough warm-up in PBEsol (232 atoms): 822 s on 16 vCPUs (AMD EPYC)."]}